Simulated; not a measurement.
{"formula": "C8H8CuN4NaO2Se4", "space_group": "P2_1/c", "property": "refractive index and optical absorption", "method": {"name": "r²SCAN+rVV10 by independent particles, moved to HSE06's gap, without excitons, local fields, phonons or spin–orbit coupling", "program": "dft", "known_error": "In our tests on 54 crystals with direct gaps over 1.2 eV, it missed the refractive index measured below the gap by 3% on average, while Abbe numbers were about a quarter too high, and absorption near the edge was often only half the measured."}, "notes": ["Local fields would lower the index and the absorption most for light polarised perpendicular to its layers. In our tests on four layered semiconductors, that index less the one within the layers was 0.2 to 0.6 too high, so a large birefringence may be half the real one, and a small one many times too small or of the wrong sign.", "The onsets share the error of HSE06's gap. In our tests on 80 compounds of Cu or Ag, HSE06 missed the measured gap by 0.35 eV on average, and was usually too narrow.", "The remaining notes are on the crystal's structure and ground state.", "r²SCAN+rVV10 puts Cu's and Ag's filled d levels too high, so such a compound's gap is typically 0.6 to 1.1 eV too narrow, and can close."], "caution": "Some of these results are doubtful; see the notes after them.", "values": {"refractive_index_at_long_wavelengths": 2.2, "electronic_permittivity": 4.83, "refractive_index_at_589_nm": 2.28, "refractive_index_at_589_nm_by_polarisation": {"at 18° from a": 1.67, "along b": 2.46, "at 21° from c": 2.59}, "birefringence_at_long_wavelengths": 0.682, "birefringence_at_589_nm": 0.913, "abbe_number": null, "onset_of_direct_absorption_at_1_per_μm_eV": 1.48, "onset_above_band_gap_eV": 0.24, "onset_of_direct_absorption_at_10_per_μm_eV": 2.8, "direct_absorption_at_589_nm_per_μm": 1.7, "efficiency_of_an_ideal_solar_cell_0.5_μm_thick_by_direct_absorption_percent": 24.5}, "structure": {"cell": {"a": 3.902, "b": 15.54, "c": 11.789, "beta": 92.2}, "sites": [["Na", "2a", 0, 0, 0], ["Cu", "2d", 0.5, 0, 0.5], ["C", "4e", -0.0131, 0.1881, 0.8699], ["C", "4e", 0.1021, 0.7431, 0.1998], ["C", "4e", 0.1881, 0.5951, 0.7692], ["C", "4e", 0.2988, 0.6651, 0.8375], ["O", "4e", 0.4204, 0.5857, 0.4107], ["N", "4e", 0.0538, 0.6064, 0.6652], ["N", "4e", 0.2483, 0.7457, 0.8034], ["H", "4e", 0.0628, 0.6775, 0.1716], ["H", "4e", 0.0935, 0.1982, 0.9552], ["H", "4e", 0.3729, 0.6459, 0.3901], ["H", "4e", 0.4669, 0.5605, 0.3371], ["Se", "4e", 0.2178, 0.018, 0.3268], ["Se", "4e", 0.4708, 0.1467, 0.522]], "relaxed_in": "r²SCAN+rVV10", "starting_structure": "a measured one from the Crystallography Open Database"}, "ground_state": {"method": "r²SCAN+rVV10", "program": "dft", "energy_above_hull_meV_per_atom": 222, "magnetic_order": "none"}, "notes_on_the_results": {"notes": ["Every transition is moved up by 0.62 eV, which makes the least direct gap 1.30 eV, as in HSE06. The band gap in HSE06 is 1.25 eV, and without phonons nothing is absorbed between the two.", "The transition across r²SCAN+rVV10's least direct gap, at Γ, is forbidden or nearly so: its Kane energy 2|p|²/m is under 0.01 eV. The first transition at that point whose mean Kane energy is 1 eV or more lies 2.65 eV higher.", "Some polarisation reaches 1 per μm at 1.38 eV, and at 1.63 eV all of them do, a spread of 0.25 eV. The first polarisation lies perpendicular to the bc plane and the last along c, 87° apart.", "Up to 8 eV, the mean ε₂, smoothed by 0.1 eV, has 6 peaks, of which the lowest in energy and the most prominent are 1.1 at 1.9 eV, 6.0 at 3.1 eV, 7.4 at 4.0 eV and 4.4 at 7.1 eV.", "Light of 589 nm lies above the direct gap, so the index there is the real part of a complex one, which we haven't tested and which can change fast with the wavelength. The mean index rises by 0.2161 from 656 to 486 nm, for an Abbe number of 5.9, which doesn't count, since the crystal absorbs at or near those wavelengths.", "Sunlight (AM1.5G) offers 37.6 mA/cm² above the band gap of 1.25 eV, of which a film 500 nm thick on a mirror, with no reflection at its front, absorbs 28.1. With only the radiative loss of a perfect absorber with that gap, a film's efficiency would be 24.5%."]}, "run_times": {"this_property": ["HSE06 single point with band energies (56 atoms, 12 k-points, bands at 5 k-points): 50 s on 32 vCPUs (AMD EPYC).", "r²SCAN+rVV10 single point with independent-particle optics (56 atoms, 56 k-points, 28-point k-mesh for the optics, 321 bands, k·p interpolation between the k-points): 90 s on 16 vCPUs (AMD EPYC).", "r²SCAN+rVV10 single point with independent-particle optics (56 atoms, 56 k-points, 1 k-point for the optics, 70 empty bands): 56 s on 16 vCPUs (AMD EPYC).", "Together these used 66 vCPU-minutes."]}}